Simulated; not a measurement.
{"formula": "RaCmF5", "space_group": "C2/c", "property": "relaxed structure and formation energy", "method": {"name": "r²SCAN", "program": "dft", "known_error": "On compounds of Pa to Cm in our tests, with or without rVV10, it missed over 50 measured formation enthalpies by 0.07 to 0.08 eV per atom and 147 volumes by 2.2% on average."}, "notes": ["DFT took every step of the relaxation. No distortion of lower symmetry was looked for, except any that an order of spins or orbitals brings, so the crystal may be unstable against one.", "The values with spin–orbit coupling rest on a further run, with no atom moved and the spins started along c. All the others leave it out. With Pa to Cm we haven't tested the coupling's effect on the formation energy against measurement, and it can differ much between functionals and between programs.", "The hull is built from a list of measured and predicted phases of these elements, in the same method. Most of those were relaxed by a learned potential and then loosely by DFT, which in a few left the potential's cell as it was.", "In our tests the cohesive energies of Th to Cm missed by up to 1 eV per atom.", "The density takes Cm's mass number as 247.", "A label such as F1 counts that element's sites, in the structure's order.", "The formation energy is relative to bcc Ra, antiferromagnetic distorted double hcp Cm and F₂ molecules.", "Our list of phases has no other structure of this formula, so none was compared.", "Nearly all the compounds of Cm and Ra from which the hull is built are copies of like elements' compounds, so a missing competing phase is likelier than usual.", "Radium and curium have no stable isotopes, so this crystal is radioactive.", "Its gap is called direct or indirect in the zone of the magnetic cell, which is twice as large as the crystal's primitive cell and folds its bands.", "The gap of a halide in r²SCAN is typically 25 to 35% too narrow, by our tests.", "With spin–orbit coupling a gap in r²SCAN is usually too narrow, so it needn't be nearer the real one than the gap without.", "r²SCAN can choose the wrong magnetic order, or give one to a crystal that really has none."], "caution": "Some of these results are doubtful; see the notes after them.", "structure": {"cell": {"a": 4.557, "b": 16.77, "c": 6.111, "beta": 92.47}, "sites": [["Ra", "4e", 0, 0.1734, 0.25], ["Cm", "4e", 0, 0.4257, 0.25], ["F", "4e", 0, 0.8802, 0.25], ["F", "8f", 0.0108, 0.315, 0.0098], ["F", "8f", 0.2276, 0.4644, 0.5932]], "relaxed_in": "r²SCAN", "before_relaxation": {"source": "a guess, made by putting other elements into another crystal's structure, with its cell estimated from like compounds, by learned potentials and a fit to DFT's volumes", "space_group": "C2/c", "cell": {"a": 4.488, "b": 16.981, "c": 6.273, "beta": 92.42}, "sites": [["Ra", "4e", 0, 0.174, 0.25], ["Cm", "4e", 0, 0.4256, 0.25], ["F", "4e", 0, 0.8813, 0.25], ["F", "8f", 0.0111, 0.3143, 0.0083], ["F", "8f", 0.2255, 0.4636, 0.596]]}}, "values": {"formation_energy_eV_per_atom": -4.201, "energy_above_hull_meV_per_atom": 16, "cohesive_energy_eV_per_atom": 5.58, "band_gap_eV": 4.84, "gap_is_direct": true, "least_direct_gap_eV": 4.84, "density_g_per_cm3": 8.09, "volume_Å3_per_atom": 16.66, "magnetic_order": "antiferromagnetic", "kind_of_order_is_decided_in_this_method": true, "net_moment_μB_per_formula_unit": 0.0, "formation_energy_with_spin_orbit_eV_per_atom": -4.184, "band_gap_with_spin_orbit_eV": 3.97, "dimensions_of_bonding": 3, "is_polar": false, "nearest_neighbours_Å": {"Cm–F": 2.34, "Ra–F": 2.77}, "neighbours": {"Ra": "10 F (8 at 2.77 to 2.80 and 2 at 3.18 Å)", "Cm": "8 F at 2.34 to 2.40 Å [CmF₈ square antiprism]", "F1": "2 Cm at 2.40 Å (143° apart) and 2 Ra at 3.18 Å", "F2": "1 Cm at 2.37 Å and 3 Ra (1 at 2.77, 1 at 2.79 and 1 at 2.80 Å)", "F3": "2 Cm at 2.34 and 2.39 Å (113° apart) and 1 Ra at 2.77 Å"}, "shortest_distances_of_other_pairs_Å": {"Cm–Cm": 3.94}, "lowest_mixture_of_other_formulas": [{"formula": "Ra4Cm3F17", "space_group": "P1", "share_of_atoms": 0.857, "formation_energy_eV_per_atom": -4.208, "structure_is_by_analogy": true}, {"formula": "CmF3", "space_group": "Pnma", "share_of_atoms": 0.143, "formation_energy_eV_per_atom": -4.27, "structure_is_by_analogy": true}], "energy_above_that_mixture_meV_per_atom": 16}, "notes_on_the_results": {"notes": ["The lowest orders that were compared lie within 1 meV per magnetic atom of each other, so in this method the crystal would order only below about 10 K, if at all, unless other pairs of spins couple more strongly.", "Through its 10 F, Ra shares faces with 2 Cm, edges with 6 Ra and 3 Cm, and corners with 2 Ra and 2 Cm. Through its 8 F, Cm shares faces with 2 Ra, edges with 3 Ra and 2 Cm, and corners with 2 Ra and 2 Cm.", "The relaxed crystal is itself among the listed phases, one built by analogy with a form of BaYF₅.", "Its band edges weren't searched for again with spin–orbit coupling, so its gap with that may be too wide."]}, "run_times": {"relaxation_and_ground_state": ["r²SCAN single point, 4 runs (14 atoms, spin-polarised): from 61 s (40 k-points, light settings) to 80 s (48 k-points, light settings) on 4 vCPUs (Intel Xeon), summing to 5.0 min.", "r²SCAN single point, 10 runs (spin-polarised): from 19 s (28 atoms, 24 k-points, light settings) to 4.0 min (28 atoms, 120 k-points) on 16 vCPUs, summing to 9.1 min.", "r²SCAN relaxation (14 atoms, 40 k-points, spin-polarised, 8 steps): 41 s on 16 vCPUs (AMD EPYC).", "r²SCAN single point with band energies, 3 runs (28 atoms, spin-polarised): from 99 s (18 k-points, bands at 13 k-points) to 5.8 min (120 k-points, bands at 110 k-points) on 16 vCPUs (Intel Xeon), summing to 12 min.", "r²SCAN+SOC single point with band energies (28 atoms, 18 k-points, bands at 13 k-points): 9.1 min on 16 vCPUs (Intel Xeon).", "Together these used 8.6 vCPU-hours."]}}